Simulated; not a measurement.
{"formula": "Ag2SiSe3", "space_group": "Cc", "property": "Pockels effect", "method": {"name": "r²SCAN perturbation theory for χ⁽²⁾, the Raman tensors and the Born charges, and r²SCAN+rVV10 finite displacements for the vibrations at Γ, in a clamped cell at 0 K and at low optical frequency", "program": "The DFT code, with our own scripts for combining those by Veithen, Gonze and Ghosez's formula", "known_error": "In our tests on three crystals whose gaps in r²SCAN are under 1.5 eV, CdSe's r was 0.9 times the measured one, GaAs's 1.4 times, and CuCl's had the wrong sign."}, "notes": ["r is in Voigt's notation, with x along a, y along b and z normal to both. Symmetry gives the entries that aren't listed, and all change sign in the inverted crystal.", "Each largest value is over all polarisations of the light and directions of the field. The field's sense, which isn't given, is the one that makes r positive, and its parts' signs follow that.", "A field E changes the refractive index n by −n³rE/2.", "The electrons' and the ions' parts are given for the six largest entries only.", "The remaining notes are on the crystal's structure and ground state.", "r²SCAN+rVV10 puts Cu's and Ag's filled d levels too high, so such a compound's gap is typically 0.6 to 1.1 eV too narrow, and can close."], "caution": "The crystal's structure or ground state is in some doubt; see the notes after the results.", "values": {"largest_r_pm_per_V": 5.62, "largest_n3r_pm_per_V": 98.0, "largest_n3r_over_the_permittivity_along_the_field_pm_per_V": 10.7, "of_the_largest_r": {"light_polarised": "at θ = 83° from z and φ = 180° from x", "field": "at θ = 84° from z and φ = 180° from x", "electrons_part_pm_per_V": 3.14, "ions_part_pm_per_V": 2.48, "clamped_permittivity_along_the_field": 9.2, "vibrations_that_give_most": [{"frequency_cm-1": 69, "part_pm_per_V": 1.22, "kinetic_energy": "47% on Se and 46% on Ag"}, {"frequency_cm-1": 46, "part_pm_per_V": 0.95, "kinetic_energy": "80% on Ag and 19% on Se"}]}, "r_pm_per_V": {"r11": 5.48, "r21": -2.7, "r62": -2.35, "r23": 1.75, "r42": 1.54, "r31": -1.22, "r53": -1.04, "r51": -0.89, "r13": -0.81, "r33": -0.23}, "electrons_parts_pm_per_V": {"r11": 3.02, "r21": -1.38, "r62": -1.72, "r23": 0.92, "r42": 0.99, "r31": -0.74}, "ions_parts_pm_per_V": {"r11": 2.46, "r21": -1.33, "r62": -0.62, "r23": 0.83, "r42": 0.55, "r31": -0.48}, "refractive_indices_for_light_polarised": {"at θ = 81° from z and φ = 180° from x": 2.593, "at θ = 9° from z and φ = 0° from x": 2.837, "along b": 2.881}}, "structure": {"cell": {"a": 6.525, "b": 12.855, "c": 6.593, "beta": 91.05}, "sites": [["Ag", "4a", 0.1171, 0.1327, 0.1661], ["Ag", "4a", 0, 0.2659, 0.5], ["Si", "4a", 0.5052, 0.0734, 0.5328], ["Se", "4a", 0.1658, 0.439, 0.3517], ["Se", "4a", 0.1146, 0.2755, 0.8966], ["Se", "4a", 0.1638, 0.0666, 0.5377]], "relaxed_in": "r²SCAN+rVV10", "starting_structure": "a calculated one from the Open Quantum Materials Database"}, "ground_state": {"method": "r²SCAN+rVV10", "program": "dft", "energy_above_hull_meV_per_atom": 10, "magnetic_order": "none"}, "notes_on_the_results": {"notes": ["The electrons' response keeps r²SCAN's own gap, which is about 1.5 eV on its k-mesh, though a mesh can miss the band edges. The cell is clamped, as above its acoustic resonances, so the part that a piezoelectric strain adds is left out.", "The product n³r is largest for about the same light and field as r.", "The ratio of n³r to the clamped permittivity along the field is largest for about the same light and field as r.", "The remaining notes are on the crystal's structure and ground state.", "The crystal's relaxation moved far from the starting structure."]}, "run_times": {"this_property": ["r²SCAN DFPT Raman tensors and χ⁽²⁾ with their ground state (12 atoms, 4×4×4 k-mesh, 7×7×7 k-mesh for the density and further k-points of its own for the field's response): 15 min on 16 vCPUs (Intel Xeon).", "r²SCAN+rVV10 finite-difference Γ-point phonons with their ground state (12 atoms, 60 k-points): 3.9 min on 16 vCPUs (AMD EPYC).", "r²SCAN DFPT permittivity and Born charges with their ground state (12 atoms, 60 k-points, 6×6×6 k-mesh for the density and further k-points of its own for the field's response): 2.2 min on 16 vCPUs (AMD EPYC).", "Together these used 5.6 vCPU-hours."]}}